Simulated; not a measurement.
{"formula": "In2Ti5N3", "space_group": "R-3m", "property": "surface energy and work function", "of": {"face": "(0 0 0 1)", "terminations": ["Ti, with N at 1.06 Å beneath it as cut", "In, with Ti at 2.40 Å and N at 3.52 Å beneath it as cut"]}, "method": {"name": "r²SCAN on a slab", "program": "dft", "known_error": "In our r²SCAN tests, work functions were 0.2 eV too low on average and up to 0.7 (37 faces of 16 crystals), and five elements' mean surface energies within 21% of measurement; compounds' are untested."}, "notes": ["The surface stress is rough: in our test on one face of a metal, it went from 0.8 to 1.9 N/m with the mesh and the thickness.", "The cut breaks 37.0 In–Ti (2.98 Å) bonds per nm², for the two new faces together.", "The slab's two sides differ, so its energy and stress are their means, and any pair of numbers is in the order of the terminations.", "The slab is bare and stoichiometric. A learned potential (PET-OMat) chose its cut and starting positions, from which r²SCAN relaxed it, with its middle held. A reconstruction may have been missed, and no other thickness was tried."], "structure": {"cell": {"a": 3.06, "c": 49.282}, "sites": [["In", "6c", 0, 0, 0.0953], ["Ti", "3a", 0, 0, 0], ["Ti", "6c", 0, 0, 0.1894], ["Ti", "6c", 0, 0, 0.2867], ["N", "3b", 0, 0, 0.5], ["N", "6c", 0, 0, 0.3585]], "relaxed_in": "r²SCAN", "starting_structure": "a calculated one, made by putting other elements into a structure from the Materials Project or the Crystallography Open Database and relaxing it with the learned potential PET-OMat", "slab": {"atoms": 10, "thickness_A": 16.4, "surface_cell": {"a": 3.06, "b": 3.06, "gamma": 120.0}}}, "values": {"mean_surface_energy_J_per_m2": 1.92, "work_function_eV": [4.81, 3.89], "mean_tensile_surface_stress_averaged_over_directions_N_per_m": 1.2, "outer_atoms_move_out_from_slab_middle_A": [{"Ti": -0.06}, {"In": 0.04}]}, "ground_state": {"method": "r²SCAN", "program": "dft", "energy_above_hull_meV_per_atom": 12, "magnetic_order": "none"}, "notes_on_the_results": {"notes": ["Another cut of this face gives 1.91 J/m², as the mean of its two sides."]}, "run_times": {"this_property": ["The learned potential PET-OMat, first guess at the structure, which DFT may not use (10 atoms): 11 s on 4 vCPUs (Intel Xeon).", "The learned potential PET-OMat, screening and relaxations of candidate slabs, 3 runs (at most 112 atoms): from 21 s (1 face) to 4.5 min (14 faces) on 16 vCPUs, summing to 6.2 min.", "r²SCAN relaxation in a fixed cell, 2 runs (40 atoms, 36 k-points, cell with vacuum): 55 s (5 steps) and 88 s (6 steps) on 16 vCPUs.", "r²SCAN single point, 4 runs: from 50 s (10 atoms, 1,296 k-points) to 2.2 min (10 atoms, 1,800 k-points) on 4 vCPUs, summing to 6.0 min.", "r²SCAN single point (40 atoms, 72 k-points, cell with vacuum): 1.8 min on 16 vCPUs (AMD EPYC).", "r²SCAN relaxation in a fixed cell (10 atoms, 144 k-points, cell with vacuum, 4 steps): 13 s on 16 vCPUs (Intel Xeon).", "r²SCAN relaxation in a fixed cell (10 atoms, 144 k-points, cell with vacuum, 5 steps): 32 s on 4 vCPUs (Intel Xeon Platinum 8259CL).", "r²SCAN single point, 2 runs (10 atoms, 324 k-points, cell with vacuum): 18 to 22 s each on 4 vCPUs (Intel Xeon 6975P-C).", "Together these used 3.3 vCPU-hours.", "These runs were for 4 cuts of its faces together."]}}